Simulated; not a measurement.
{"formula": "Yb2SiS4", "space_group": "P2_1/m", "property": "relaxed structure and formation energy", "method": {"name": "r²SCAN", "program": "our DFT code", "known_error": "On compounds other than oxides and halides in our tests, it missed measured formation enthalpies by 0.06 eV per atom and volumes by 1.6% on average. Its competing phases and elements may have used any of our builds. Put on one zero, their energies agreed within 0.13 meV per atom in nine of ten, but about one magnetic run in fifty ended in another state."}, "notes": ["A learned potential took the relaxation's first steps, and DFT finished it. No distortion of lower symmetry was looked for, except any that an order of spins or orbitals brings, so the crystal may be unstable against one.", "The hull is built from a list of measured and predicted phases of these elements, in the same method. Most of those were relaxed by a learned potential and then loosely by DFT, which in a few left the potential's cell as it was.", "A label such as Yb1 counts that element's sites, in the structure's order.", "The formation energy is relative to fcc Yb, diamond Si and orthorhombic S₈.", "r²SCAN binds trivalent Yb too weakly, by about 0.6 eV for each Yb atom beyond its usual error, and divalent YbCl₂ by 0.4, in our tests against measurement.", "With spin–orbit coupling a gap in r²SCAN is usually too narrow, so it needn't be nearer the real one than the gap without."], "caution": "Some of these results are doubtful; see the notes after them.", "structure": {"cell": {"a": 6.386, "b": 6.53, "c": 7.602, "beta": 107.46}, "sites": [["Yb", "2e", 0.2199, 0.25, 0.0538], ["Yb", "2e", 0.2515, 0.25, 0.563], ["Si", "2e", 0.7621, 0.25, 0.1939], ["S", "2e", 0.5718, 0.25, 0.3783], ["S", "2e", 0.5821, 0.25, 0.9119], ["S", "4f", 0.0118, 0.5015, 0.7463]], "relaxed_in": "r²SCAN", "before_relaxation": {"source": "a calculated one from the Open Quantum Materials Database", "space_group": "P2_1/m", "cell": {"a": 6.377, "b": 6.522, "c": 7.66, "beta": 107.67}, "sites": [["Yb", "2e", 0.2176, 0.25, 0.0524], ["Yb", "2e", 0.2514, 0.25, 0.5639], ["Si", "2e", 0.7631, 0.25, 0.195], ["S", "2e", 0.5707, 0.25, 0.3766], ["S", "2e", 0.5836, 0.25, 0.914], ["S", "4f", 0.0097, 0.5004, 0.7442]]}}, "values": {"formation_energy_eV_per_atom": -1.67, "energy_above_hull_meV_per_atom": 62, "cohesive_energy_eV_per_atom": 4.6, "band_gap_eV": 0.14, "gap_is_direct": false, "least_direct_gap_eV": 0.16, "density_g_per_cm3": 5.52, "volume_Å3_per_atom": 21.6, "magnetic_order": "none", "formation_energy_with_spin_orbit_eV_per_atom": -1.643, "band_gap_with_spin_orbit_eV": 0.0, "states_at_fermi_level_with_spin_orbit_per_eV_per_atom": null, "dimensions_of_bonding": 3, "is_polar": false, "nearest_neighbours_Å": {"Si–S": 2.11, "Yb–S": 2.79}, "neighbours": {"Yb1": "8 S (6 at 2.79 to 2.91 and 2 at 3.48 Å) and 2 Si at 3.30 and 3.40 Å [1 more S at 3.89 Å]", "Yb2": "8 S (6 at 2.81 to 2.94 and 2 at 3.44 Å)", "Si": "4 S (2 at 2.11 and 2 at 2.13 Å) [SiS₄ tetrahedron, angles 99 to 115°]", "S1": "1 Si at 2.11 Å and 4 Yb (1 at 2.79, 1 at 2.81 and 2 at 3.44 Å)", "S2": "1 Si at 2.11 Å and 4 Yb (1 at 2.83, 1 at 2.85 and 2 at 3.48 Å)", "S3": "1 Si at 2.13 Å and 4 Yb at 2.84 to 2.94 Å"}, "shortest_distances_of_other_pairs_Å": {"Yb–Yb": 3.8}, "lowest_mixture_of_other_formulas": [{"formula": "YbS", "space_group": "Fm-3m", "share_of_atoms": 0.571, "formation_energy_eV_per_atom": -2.462, "structure_is_from": "the Materials Project"}, {"formula": "SiS2", "space_group": "Ibam", "share_of_atoms": 0.429, "formation_energy_eV_per_atom": -0.759, "structure_is_from": "the Materials Project"}], "energy_above_that_mixture_meV_per_atom": 62}, "notes_on_the_results": {"notes": ["The values with spin–orbit coupling rest on a further run, with no atom moved. All the others leave it out. In our tests on six compounds, our DFT code and VASP differed by 0.01 eV per atom on average in the coupling's effect on the formation energy. The states vary steeply with energy near the Fermi level, so their average can be far from the density at that level itself.", "With a gap as narrow as this crystal's, r²SCAN can put the wrong valley lowest, as it does in Ge.", "Through its 8 S, Yb1 shares faces with 2 Yb, edges with 6 Yb and 4 Si, and corners with 6 Yb. Through its 8 S, Yb2 shares faces with 2 Yb, edges with 6 Yb and 3 Si, and corners with 6 Yb and 2 Si. Through its 4 S, Si shares edges with 7 Yb, and corners with 2 Yb.", "Another structure of this formula, one built by analogy with a form of Ca₂SiS₄, in space group Pnma, lies 54 meV per atom below the crystal. That structure has a formation energy of −1.724 eV per atom and 23.9 Å³ per atom, and is listed with 28 atoms in its primitive cell. On its own mesh of k-points, that structure's gap is 0.3 eV in r²SCAN (a full calculation, which looks between those k-points, may find it up to 1 eV narrower, or closed).", "The relaxed crystal is itself among the listed phases, one built by analogy with a form of Eu₂SiS₄.", "No moments survive from a start with parallel spins.", "The band gap is indirect, from Γ to the zone-boundary point k = (0.5, 0, 0). The least direct gap lies at the zone-boundary point k = (0.5, 0, 0). r²SCAN puts ytterbium's filled 4f states too high, so the real gap may be much wider than r²SCAN's. Here k is in the reciprocal axes of the conventional cell.", "With spin–orbit coupling it has no gap, as the valence and conduction bands overlap by at least 0.02 eV."]}, "run_times": {"relaxation_and_ground_state": ["The learned potential PET-MAD, first guess at the structure, which DFT may not use (14 atoms): 16 s on 4 vCPUs (AMD EPYC).", "Our DFT code, r²SCAN single point, 5 runs (14 atoms): from 11 s (40 k-points, light settings) to 24 s (120 k-points) on 4 vCPUs (Intel Xeon), summing to 90 s.", "Our DFT code, r²SCAN single point (14 atoms, 192 k-points): 19 s on 16 vCPUs (Intel Xeon).", "Our DFT code, r²SCAN relaxation (14 atoms, 60 k-points, 7 steps): 16 s on 16 vCPUs (Intel Xeon).", "Our DFT code, r²SCAN single point with band energies (14 atoms, 80 k-points, bands at 138 k-points): 23 s on 16 vCPUs (Intel Xeon).", "Our DFT code, r²SCAN single point with band energies (14 atoms, 80 k-points, bands at 22 k-points): 26 s on 4 vCPUs (Intel Xeon).", "Our DFT code, r²SCAN+SOC single point with band energies (14 atoms, 40 k-points, bands at 13 k-points): 15 s on 16 vCPUs (Intel Xeon).", "Our DFT code, r²SCAN+SOC single point with density of states (14 atoms, 60 k-points, 480-point k-mesh for the density of states): 6.5 min on 16 vCPUs (Intel Xeon).", "Together these used 2.2 vCPU-hours."]}}